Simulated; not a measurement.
{"formula": "YCoP", "space_group": "I4_1md", "property": "magnetic ground state among collinear orders", "method": {"name": "r²SCAN", "program": "dft", "known_error": "On metals of V to Ni other than oxides and halides in our tests, it told rightly whether a magnet has a net moment or is an antiferromagnet in 82 of 96, made strong magnets' net moments 14% too large on average, and gave moments to 13 of 22 that have no magnetic order. Its competing phases and elements may have used any of our builds. Put on one zero, their energies agreed within 0.13 meV per atom in nine of ten, but about one magnetic run in fifty ended in another state."}, "notes": ["The moments are spins alone, and a site's is that within a sphere whose radius is about 0.4 of its atom's shortest bond.", "Moments that are too large can reverse the polarisation's sign, as they do in iron.", "r²SCAN puts the magnetic metals Cr, Fe and Co too low in energy beside many of their compounds, so one that has been made can seem unstable, most of all where that element is among its competing phases.", "In our tests r²SCAN made most magnetic metals' net moments too large, a few by over half. A weak moment can be several times too large, and even a large one may not be real."], "caution": "Some of these results are doubtful; see the notes after them.", "structure": {"cell": {"a": 3.898, "c": 13.225}, "sites": [["Y", "4a", 0, 0, 0], ["Co", "4a", 0, 0, 0.4124], ["P", "4a", 0, 0, 0.5811]], "relaxed_in": "r²SCAN", "starting_structure": "a calculated one from the Alexandria database"}, "values": {"magnetic_order": "ferromagnetic", "kind_of_order_is_decided_in_this_method": false, "net_moment_μB_per_formula_unit": 0.67, "magnetisation_T": 0.16, "site_moments_μB": {"Co": 0.71}, "spin_polarisation_at_fermi_level_percent": -32, "list_of_orders": [{"order": "parallel spins", "energy_meV_per_magnetic_atom": 0}, {"order": "spins opposed in 1/4 of the Co–Co pairs at 3.84 Å, half of the bridged Co–Co pairs at 3.90 Å and half of the other Co–Co pairs at 3.90 Å (0.6 μB on Co)", "energy_meV_per_magnetic_atom": 5.9}, {"order": "spins opposed in half of the Co–Co pairs at 3.84 Å, all of the bridged Co–Co pairs at 3.90 Å and none of the other Co–Co pairs at 3.90 Å (0.2 to 0.7 μB on Co)", "energy_meV_per_magnetic_atom": 6.2}, {"order": "spins opposed in all of the Co–Co pairs at 3.84 Å, none of the bridged Co–Co pairs at 3.90 Å and none of the other Co–Co pairs at 3.90 Å (0.3 μB on Co)", "energy_meV_per_magnetic_atom": 10.4}]}, "ground_state": {"method": "r²SCAN", "program": "dft", "energy_above_hull_meV_per_atom": 163}, "notes_on_the_results": {"notes": ["By their coarse meshes of k-points, the list's energies can be several meV off.", "The polarisation is averaged over about 0.1 eV, and is negative since it favours the minority spin.", "The magnetic order is undecided, since the lowest states are too close to rank with confidence. One of them has opposed spins and no net moment, and the values are for another.", "This is the lowest state found from ten collinear starts. The list's distances and energies, per Co, are from rougher runs with fewer k-points, on the structure relaxed from parallel spins. With the two compared states relaxed and with the full k-points, the best other state lies 3.1 meV per Co higher. The list leaves out further states, from +9.8 up."]}}